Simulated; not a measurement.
{"material": "amorphous SiO₂/largely crystalline HfO₂ with an oxide layer of 50% Lu and 50% Tl", "family": "dipole layers between amorphous silica and largely crystalline hafnia", "design": {"dopant": "Tl", "codopant": "Lu", "share": 50}, "added_cations_1e14_per_cm2": {"Lu": 3.63, "Tl": 3.63}, "method": "Learned potentials made this structure. NEP89 quenched the two films, and PET-MAD relaxed them, and then, with every mass set to 25 u, melted the middle of the stack at 5000 K, held it at 3200 K for 4.5 ps, cooled it to 1400 K in 9 ps and then to 100 K, and relaxed it. r²SCAN at 500 eV (PAW, Γ point, dipole correction) then relaxed it for up to 12 steps, towards 0.12 eV/Å. Atoms tagged 0 stayed where the potentials put them, and those tagged 2 moved as one body. The undoped stacks' and crystalline oxides' values were calculated beforehand in the DFT code, with the same PAW files. A threshold shift is the vacuum step of a blank, which is the same stack with a layer of HfO₂, less this stack's.", "check_against_measurements": "This method missed its check: for six elements, differences between mean shifts were 0.32 V off, where 0.25 was allowed and predicting no change gives 0.44. That supports a large change's direction, and not its size. The other quantities are unchecked. No measured shift was compared for Lu. No measured shift was compared for Tl.", "limits": "There is no silicon channel, gate metal or fixed charge, and the layer was put at the interface by hand. The potentials have no explicit long-range electrostatics. PET-MAD's energies favour large dipoles more than r²SCAN's do, so it probably exaggerates differences between layers. The slab's free faces can set its gap. The melt's height is fixed by an assumed volume for each oxide, which the added thickness mostly repeats.", "note": "This is one small glass. Its step scatters from glass to glass by 0.6 to 1.2 V, depending on the layer, so only the mean of many is a prediction. A state's shares are as the DFT code divides it among the atoms, and another division would give other shares.", "zero_of_the_shifts": "The blank only adds HfO₂ to HfO₂, which should shift nothing, yet its vacuum step lies 0.26 ± 0.05 V from that of the stack with no layer, for an unknown cause. So the zero of these shifts is unsure by about that much, and those from the blank were mostly more negative than the measured ones.", "threshold_shift_of_all_cells_V": {"mean": -0.734, "standard_error": 0.084, "cells": 125, "mean_from_the_stack_with_no_layer": -0.454}, "r2SCAN": {"vacuum_step_hafnia_less_silica_eV": -1.21, "slab_gap_eV": 3.312, "highest_filled_state_shares": {"Si": 0.01, "O": 0.59, "Hf": 0.03, "Tl": 0.36, "Lu": 0.01}, "lowest_empty_state_shares": {"Si": 0.2, "O": 0.44, "Hf": 0.02, "Tl": 0.31, "Lu": 0.03}, "threshold_shift_V": -0.707, "largest_force_left_eV_per_angstrom": 0.1, "dopants": {"Lu": {"effective_coordination_number": 5.04, "oxygen_bond_angstrom": 2.199, "share_of_its_oxygens_on_Si": 0.47, "share_of_its_oxygens_on_Hf": 0.63}, "Tl": {"effective_coordination_number": 4.22, "oxygen_bond_angstrom": 2.684, "share_of_its_oxygens_on_Si": 0.42, "share_of_its_oxygens_on_Hf": 0.68}}, "Si_O_Si_bridges": 41, "oxygens_on_one_Si": 13, "O_O_bonds": 0}, "structure_from_the_learned_potentials": {"cell_angstrom": [10.5, 10.5, 29.0], "elements": "Si Si O O Si O Si O O O O O Si O O O Si O O O O Si O O Si O O O O O Si O O O O O O Si O O Si O O O Si O O O O O O Si O Si O O O Si O Si Si O Si Si Si Si Si O Si O Si O O O O Hf O Hf O O Hf O O Hf Hf Hf O Hf Hf O Hf O O O O O O O O Hf Hf O O O Hf Hf O Hf O O O O O Hf O O Hf Hf O O O Hf O O O O O Hf O O O Hf Hf O O O O Hf Hf Hf O O O O Tl Tl Lu O Tl O O O O O O Lu O Lu Tl Lu", "tags": "1110110010101001010011110011100110001110111001110010000001111010000001102221222211111211211112222121222122122211211222111121112111222122112121211111111111111111", "positions_angstrom": [[0.707, 10.354, 11.535], [1.23, 5.279, 10.969], [9.502, 7.752, 10.015], [8.092, 8.083, 7.814], [0.25, 3.011, 9.106], [0.811, 8.738, 11.806], [3.524, 4.917, 7.84], [3.116, 3.634, 6.895], [1.895, 0.121, 10.445], [4.098, 6.416, 5.348], [5.69, 6.828, 9.688], [0.769, 2.7, 5.919], [5.023, 9.258, 12.249], [2.774, 8.664, 6.318], [2.64, 6.227, 7.481], [7.826, 1.404, 9.543], [5.498, 5.743, 5.98], [0.81, 4.488, 9.672], [1.29, 6.825, 5.392], [4.812, 10.078, 5.912], [2.507, 8.105, 9.685], [4.915, 3.484, 10.2], [0.095, 6.128, 11.673], [4.571, 3.128, 11.708], [6.309, 0.128, 6.106], [5.06, 5.32, 7.487], [7.13, 7.4, 14.087], [6.62, 8.921, 11.971], [3.741, 4.426, 9.402], [6.863, 2.955, 7.549], [2.055, 2.389, 6.875], [5.214, 2.123, 9.349], [4.35, 9.52, 10.758], [10.346, 6.828, 7.733], [1.585, 2.335, 8.433], [8.13, 5.674, 8.827], [4.874, 0.013, 13.2], [8.758, 1.46, 10.848], [7.445, 9.665, 15.704], [6.619, 6.899, 5.924], [0.52, 1.708, 14.096], [10.023, 2.492, 10.442], [7.413, 6.338, 11.524], [3.594, 10.123, 8.347], [2.75, 7.057, 6.087], [0.846, 3.255, 13.62], [6.331, 4.318, 10.204], [9.043, 8.011, 12.621], [6.418, 1.572, 5.347], [9.166, 7.465, 5.492], [7.875, 1.904, 12.096], [3.431, 10.082, 6.741], [10.021, 4.987, 5.982], [7.791, 7.989, 6.207], [2.642, 0.963, 6.377], [6.151, 4.342, 5.373], [6.517, 0.387, 7.691], [7.472, 7.667, 12.506], [9.677, 0.102, 11.023], [3.025, 9.622, 9.78], [6.96, 8.086, 15.569], [9.66, 3.036, 7.902], [6.877, 5.823, 9.991], [9.029, 7.041, 8.653], [10.364, 6.546, 6.122], [6.956, 3.012, 5.916], [6.589, 1.735, 8.577], [8.534, 3.008, 5.52], [9.867, 3.431, 6.327], [2.64, 5.459, 11.557], [10.129, 7.705, 11.492], [7.341, 9.453, 5.654], [5.976, 7.31, 23.647], [8.369, 9.059, 21.64], [3.169, 0.309, 23.594], [8.151, 1.079, 16.069], [5.647, 2.06, 21.836], [9.786, 0.306, 22.125], [5.976, 0.31, 23.647], [3.119, 9.06, 21.638], [0.359, 7.67, 18.231], [1.549, 9.521, 18.358], [1.45, 1.514, 15.41], [3.178, 2.186, 19.481], [0.416, 3.602, 18.162], [7.12, 9.059, 23.224], [9.618, 7.39, 20.019], [8.219, 2.143, 19.245], [4.534, 7.31, 22.12], [4.464, 7.306, 20.025], [3.059, 8.936, 19.575], [4.385, 3.792, 19.937], [4.127, 8.741, 17.956], [5.647, 5.559, 21.835], [3.118, 2.061, 21.638], [0.727, 0.306, 23.65], [3.118, 5.563, 21.638], [3.826, 1.408, 17.616], [8.417, 3.81, 23.599], [8.494, 5.483, 19.519], [1.872, 5.557, 23.225], [5.976, 3.811, 23.649], [0.397, 9.058, 21.837], [5.379, 8.186, 15.945], [7.121, 5.559, 23.226], [1.872, 2.057, 23.225], [9.337, 2.32, 17.533], [7.121, 2.058, 23.226], [0.726, 3.808, 23.653], [3.167, 3.809, 23.593], [1.175, 7.417, 16.471], [1.942, 7.142, 19.447], [8.368, 2.06, 21.641], [5.747, 7.394, 18.123], [3.993, 2.973, 14.606], [3.168, 7.31, 23.596], [9.784, 7.307, 22.125], [4.535, 3.81, 22.121], [3.926, 0.317, 20.016], [9.98, 5.598, 18.095], [9.664, 3.668, 19.949], [3.305, 5.578, 19.478], [0.396, 5.557, 21.838], [9.505, 1.5, 14.617], [1.428, 1.794, 18.537], [1.388, 4.113, 16.54], [0.396, 2.058, 21.84], [2.343, 3.956, 14.845], [1.96, 4.101, 19.356], [9.0, 0.343, 19.933], [0.728, 7.307, 23.65], [1.873, 9.056, 23.224], [9.784, 3.807, 22.126], [3.002, 5.807, 14.721], [8.417, 7.31, 23.6], [8.418, 0.308, 23.598], [7.282, 3.977, 19.043], [8.246, 8.991, 19.46], [4.536, 0.311, 22.122], [2.13, 0.482, 16.955], [5.647, 9.06, 21.834], [7.004, 1.275, 17.814], [8.368, 5.561, 21.64], [7.157, 6.972, 19.466], [5.112, 5.38, 13.603], [8.461, 3.783, 13.342], [3.908, 7.023, 10.727], [4.366, 7.824, 12.656], [5.704, 3.718, 16.939], [4.176, 6.064, 17.692], [3.231, 9.806, 15.878], [7.386, 7.031, 16.723], [0.934, 0.692, 12.892], [6.504, 9.267, 18.482], [6.74, 1.929, 15.101], [5.379, 1.982, 13.343], [9.377, 8.924, 17.872], [3.219, 7.58, 16.005], [9.936, 6.09, 15.414], [5.28, 10.325, 16.98]]}, "structure_after_r2SCAN": {"cell_angstrom": [10.5, 10.5, 29.0], "elements": "Si Si O O Si O Si O O O O O Si O O O Si O O O O Si O O Si O O O O O Si O O O O O O Si O O Si O O O Si O O O O O O Si O Si O O O Si O Si Si O Si Si Si Si Si O Si O Si O O O O Hf O Hf O O Hf O O Hf Hf Hf O Hf Hf O Hf O O O O O O O O Hf Hf O O O Hf Hf O Hf O O O O O Hf O O Hf Hf O O O Hf O O O O O Hf O O O Hf Hf O O O O Hf Hf Hf O O O O Tl Tl Lu O Tl O O O O O O Lu O Lu Tl Lu", "tags": "1110110010101001010011110011100110001110111001110010000001111010000001102221222211111211211112222121222122122211211222111121112111222122112121211111111111111111", "positions_angstrom": [[0.709, 10.259, 11.45], [1.176, 5.162, 11.058], [9.529, 7.725, 10.011], [8.092, 8.083, 7.814], [0.233, 2.966, 9.116], [0.846, 8.657, 11.777], [3.524, 4.917, 7.84], [3.116, 3.634, 6.895], [1.835, 0.037, 10.316], [4.098, 6.416, 5.348], [5.69, 6.798, 9.709], [0.769, 2.7, 5.919], [5.031, 9.175, 12.216], [2.774, 8.664, 6.318], [2.64, 6.227, 7.481], [7.816, 1.381, 9.536], [5.498, 5.743, 5.98], [0.755, 4.434, 9.725], [1.29, 6.825, 5.392], [4.812, 10.078, 5.912], [2.564, 8.039, 9.66], [4.912, 3.464, 10.17], [0.061, 6.074, 11.716], [4.584, 3.086, 11.673], [6.309, 0.128, 6.106], [5.06, 5.32, 7.487], [7.152, 7.236, 13.974], [6.616, 8.825, 11.889], [3.739, 4.437, 9.406], [6.863, 2.955, 7.549], [2.055, 2.389, 6.875], [5.19, 2.108, 9.307], [4.329, 9.553, 10.774], [10.346, 6.828, 7.733], [1.585, 2.335, 8.433], [8.13, 5.674, 8.827], [4.966, -0.101, 13.224], [8.741, 1.378, 10.841], [7.472, 9.501, 15.561], [6.619, 6.899, 5.924], [0.613, 1.604, 13.964], [10.006, 2.407, 10.44], [7.484, 6.264, 11.466], [3.594, 10.123, 8.347], [2.75, 7.057, 6.087], [0.906, 3.154, 13.474], [6.333, 4.279, 10.16], [9.041, 8.019, 12.586], [6.418, 1.572, 5.347], [9.166, 7.465, 5.492], [7.808, 1.79, 12.074], [3.431, 10.082, 6.741], [10.021, 4.987, 5.982], [7.791, 7.989, 6.207], [2.642, 0.963, 6.377], [6.151, 4.342, 5.373], [6.517, 0.387, 7.691], [7.492, 7.597, 12.426], [9.656, 0.021, 11.017], [3.041, 9.566, 9.758], [7.009, 7.915, 15.449], [9.66, 3.036, 7.902], [6.88, 5.787, 9.967], [9.029, 7.041, 8.653], [10.364, 6.546, 6.122], [6.956, 3.012, 5.916], [6.589, 1.735, 8.577], [8.534, 3.008, 5.52], [9.867, 3.431, 6.327], [2.598, 5.348, 11.604], [10.137, 7.652, 11.491], [7.341, 9.453, 5.654], [5.993, 7.059, 23.455], [8.385, 8.808, 21.448], [3.186, 0.058, 23.402], [8.223, 0.91, 15.92], [5.664, 1.809, 21.644], [9.802, 0.055, 21.933], [5.992, 0.059, 23.455], [3.136, 8.81, 21.446], [0.398, 7.455, 18.051], [1.582, 9.304, 18.178], [1.603, 1.435, 15.238], [3.195, 1.957, 19.306], [0.458, 3.396, 17.979], [7.137, 8.808, 23.032], [9.652, 7.151, 19.824], [8.258, 1.907, 19.072], [4.551, 7.059, 21.928], [4.492, 7.06, 19.835], [3.08, 8.7, 19.384], [4.408, 3.553, 19.742], [4.147, 8.513, 17.777], [5.664, 5.308, 21.643], [3.135, 1.81, 21.446], [0.744, 0.056, 23.458], [3.135, 5.312, 21.446], [3.865, 1.187, 17.446], [8.434, 3.56, 23.407], [8.523, 5.244, 19.331], [1.889, 5.306, 23.033], [5.993, 3.56, 23.457], [0.414, 8.807, 21.645], [5.427, 8.014, 15.808], [7.138, 5.308, 23.033], [1.888, 1.806, 23.033], [9.386, 2.092, 17.355], [7.138, 1.808, 23.034], [0.743, 3.557, 23.461], [3.184, 3.559, 23.401], [1.211, 7.216, 16.289], [1.966, 6.905, 19.261], [8.385, 1.81, 21.449], [5.767, 7.168, 17.959], [4.151, 2.85, 14.497], [3.185, 7.059, 23.404], [9.801, 7.056, 21.933], [4.552, 3.56, 21.929], [3.947, 0.075, 19.826], [10.003, 5.368, 17.892], [9.71, 3.429, 19.759], [3.327, 5.344, 19.283], [0.413, 5.307, 21.646], [9.624, 1.326, 14.505], [1.462, 1.579, 18.338], [1.475, 3.956, 16.394], [0.412, 1.807, 21.648], [2.449, 3.765, 14.709], [1.982, 3.867, 19.188], [9.032, 0.096, 19.751], [0.745, 7.056, 23.458], [1.89, 8.805, 23.032], [9.801, 3.556, 21.934], [3.05, 5.619, 14.553], [8.434, 7.059, 23.408], [8.434, 0.057, 23.406], [7.327, 3.73, 18.888], [8.276, 8.748, 19.275], [4.552, 0.06, 21.93], [2.17, 0.291, 16.774], [5.663, 8.81, 21.642], [7.035, 1.06, 17.639], [8.385, 5.311, 21.448], [7.187, 6.725, 19.284], [5.2, 5.204, 13.528], [8.494, 3.668, 13.351], [3.878, 6.886, 10.723], [4.358, 7.749, 12.618], [5.698, 3.467, 16.803], [4.195, 5.846, 17.499], [3.255, 9.609, 15.711], [7.421, 6.83, 16.577], [1.044, 0.598, 12.776], [6.526, 9.039, 18.339], [6.907, 1.883, 14.941], [5.562, 1.858, 13.201], [9.406, 8.7, 17.688], [3.26, 7.398, 15.816], [10.048, 5.878, 15.244], [5.328, 10.111, 16.83]]}, "run_times": ["melt and quench of 2 cells with the learned potential PET-MAD, 64 runs (160 atoms): 1,968 to 5,215 s each on 4 vCPUs (AMD EPYC, Intel Xeon).", "r²SCAN relaxation, 125 runs (160 atoms): 128 to 1,288 s each on 16 vCPUs (AMD EPYC, Intel Xeon).", "HSE06 single point, 4 runs (160 atoms): 514 to 918 s each on 16 vCPUs (AMD EPYC, Intel Xeon)."]}